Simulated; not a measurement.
{"formula": "Fe2CrO5", "space_group": "C2/c", "property": "band gap and magnetic moments under pressure", "method": {"name": "r²SCAN+U (U = 2.5 eV on Fe and 1 eV on Cr), from cells of slightly less and more volume with the shape and atoms relaxed, at 0 K", "program": "dft", "known_error": "In our tests of r²SCAN on nine mostly stiff crystals without moments, the gap's dE/d ln V was on average 1.0 eV from the measured one and its dE/dP 7 meV per GPa, though a soft crystal's error per GPa can be many times that, and those tests say nothing of a magnet's slopes."}, "notes": ["The remaining notes are on the crystal's structure and ground state.", "In our tests on oxides, the gap in r²SCAN with a U missed measured ones by 0.5 eV on average, and was about as often too wide as too narrow.", "r²SCAN+U can choose the wrong magnetic order, or give one to a crystal that really has none."], "caution": "Some of these results are doubtful; see the notes after them.", "values": {"gap_slope_with_pressure_meV_per_GPa": -1.1, "gap_slope_with_log_volume_eV": 0.23, "least_direct_gap_slope_with_log_volume_eV": 0.59, "log_moment_slope_with_log_volume": 0.21, "hydrostatic_bulk_modulus_GPa": 202}, "structure": {"cell": {"a": 10.063, "b": 5.015, "c": 6.918, "beta": 111.61}, "sites": [["Fe", "8f", 0.1343, 0.4916, 0.2289], ["Cr", "4a", 0, 0, 0], ["O", "4e", 0, 0.8217, 0.25], ["O", "8f", 0.0833, 0.3359, 0.4531], ["O", "8f", 0.18, 0.1445, 0.145]], "relaxed_in": "r²SCAN+U (U = 2.5 eV on Fe and 1 eV on Cr)", "starting_structure": "a calculated one from the Alexandria database"}, "ground_state": {"method": "r²SCAN+U", "program": "dft", "energy_above_hull_meV_per_atom": 60, "band_gap_eV": 0.68, "magnetic_order": "antiferromagnetic"}, "notes_on_the_results": {"notes": ["With 2% less and more volume (steps of 0.02 in ln V), and the shape and atoms relaxed, in the same magnetic order, the pressure changes by +4.24 and −3.85 GPa, which is a bulk modulus of 202 GPa. Each 1% of volume changes a by 0.39%, b by 0.34% and c by 0.35%, and the angles too.", "The r²SCAN+U gap changes by −2 meV when squeezed and by +7 meV when stretched, so dE/d ln V is 0.23 eV and dE/dP is −1.1 meV per GPa. The two sides differ, so that slope is rough.", "The least direct gap changes by −8 meV when squeezed and by +15 meV when stretched, so its dE/d ln V is 0.59 eV and its dE/dP is −2.9 meV per GPa. The two sides differ, so that slope is rough.", "The integral of the spin density's size, which is 1.38 μB per atom, changes by −0.44% when squeezed and by +0.40% when stretched, so d ln m/d ln V is 0.21.", "A slope of under 1 eV in the volume is within the method's error, so even its sign is unsure.", "The remaining notes are on the crystal's structure and ground state.", "Learned potentials relaxed some other structures of this formula and put them higher, and DFT didn't calculate them, so one may still be lower.", "In its magnetic order, a distortion shifts atoms by up to 0.03 Å, which is averaged out in the structure that is given."]}, "run_times": {"this_property": ["r²SCAN+U relaxation in a fixed cell, 7 runs (32 atoms, 120 k-points, spin-polarised): from 86 s (2 steps) to 5.0 min (6 steps) on 16 vCPUs (Intel Xeon), summing to 21 min.", "r²SCAN+U single point with band energies, 3 runs (32 atoms, 120 k-points, bands at 55 k-points, spin-polarised): 63 to 86 s each on 16 vCPUs (Intel Xeon), summing to 3.6 min.", "Together these used 6.6 vCPU-hours."]}}